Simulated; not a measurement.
{"property": "adsorption energy", "adsorbate": "PH3", "adsorbate_name": "phosphine", "adsorbate_formula": "H3P", "surface": "a free monolayer of MoS₂", "series": ["Adsorption of the hydrides of Si, P, S and Cl on a free monolayer of MoS₂, changing the element", "Adsorption of the hydrides of group 15 on a free monolayer of MoS₂, changing the element", "Adsorption of the compounds MH3 on a free monolayer of MoS₂, changing the central atom M", "Adsorption of PH3 on layered materials, changing the material"], "definition": "The energy of the slab with one adsorbate, less those of the relaxed clean slab and the free adsorbate, so that a negative one means binding. It has no zero-point, thermal or spin–orbit term.", "method": "Plane-wave PAW DFT, with a dipole correction and Gaussian smearing of 0.01 eV, extrapolated to none. r²SCAN+rVV10 relaxed the slabs at a cutoff of 570 eV with a shifted 2×2 mesh. rev-vdW-DF2, RPBE-D3, HSE06-D3 and ωB97M-V are self-consistent single points on those structures, at 510 eV (570 for ωB97M-V). D3 is the dftd3 library's, with zero damping for RPBE and Becke–Johnson damping for HSE06. The free adsorbate is in a box, at Γ. The DFT code's cutoffs are the middle of a smooth edge, and its single points have its search for lower electronic states. The slab's runs have no spin, and that with the adsorbate was tested for a magnetic state.", "slab": "The sheet has the bulk crystal's lattice, and one atom is held so that it can't drift. Its cell has 32 S and 16 Mo, and one adsorbate on one side, which is 0.72 per nm².", "search": "The learned potential PET-MAD with D3 proposed poses from 80 starts and 48 further moves. DFT took a few steps in 10 trials, and went on to relax 4. The search was for the whole molecule, and didn't look for its reactions, whose products may lie much lower. Starts were put in contact, so a barrier may lie between the gas and a structure here.", "known_errors": "Against 9 measured energies of hydrocarbons, N₂ and CO on graphite or graphene, r²SCAN+rVV10 passed our check. It missed them by 0.01 eV on average (3% of their mean), and changes between like cases by 0.02 eV (7%). The other methods' errors in the energies were 6% in rev-vdW-DF2 and 6% in RPBE-D3. None of those adsorbates had P, so this case counts as unchecked. In 76 adsorptions of molecules on silicon and, less often, its oxide and nitride, mostly weak ones, the mean differences from our values corrected to CCSD(T) were 8% (0.05 eV) for r²SCAN+rVV10, 10% for rev-vdW-DF2, 12% for ωB97M-V, 15% for RPBE-D3 and 17% for HSE06-D3. In 70 random cases, two searches that were at least as thorough as this one differed by over 0.05 eV in five (by up to 1.2 eV, or about 50%), and in a sixth only one of them found a minimum with the molecule whole. So a lower structure is missed in a few per cent or more. In 25 cases, 1.3 to 2 times the area moved the energy by 0.02 eV on average (1%), and 0.19 at most. In 27 cases on nine crystalline faces, a slab half as thick again moved it by 0.01 eV on average (1%) and 0.08 at most, but on rutile TiO₂(110) the thickness moved it by up to 0.3 eV (12%).", "adsorption_energy_eV": {"r²SCAN+rVV10": -0.18, "rev-vdW-DF2": -0.19, "RPBE-D3": -0.2, "HSE06-D3": -0.29, "ωB97M-V": -0.22}, "agreement": "The 5 functionals agree on the sign. They span 0.11 eV, or 61% of r²SCAN+rVV10's value.", "in_r²SCAN+rVV10": {"geometry": {"about": "A bond here is a distance within 0.4 Å of the sum of two covalent radii, or 0.3 Å with H.", "binding": "No atom of it is within bonding distance of the surface, and it has no ordinary hydrogen bond.", "pair_that_comes_nearest_to_a_bond_ang": {"adsorbate P to surface S": 3.47}, "height_of_its_lowest_P_over_the_outermost_S_ang": 3.26, "its_most_changed_bonds_free_and_adsorbed_ang": {"P–H": [[1.419, 1.421], [1.419, 1.419], [1.419, 1.419]]}, "largest_move_in_the_slab_but_for_H_ang": {"S": 0.01}, "shortest_distance_to_its_periodic_images_ang": 10.98}, "parts_of_the_energy_eV": {"straining_the_slab": 0.0, "straining_the_adsorbate": 0.0, "joining_the_two_in_those_shapes": -0.18}, "rVV10's_term_within_the_whole_eV": -0.12, "bader_charges_e": {"net_on_the_adsorbate's_atoms": 0.01}, "dipole_of_the_free_adsorbate_debye": 0.64, "shift_of_the_vacuum_level_on_adsorption_eV": -0.1, "vibrations": {"about": "Harmonic and unscaled. The slab is fixed. Modes against the surface are rough, and those under 100 cm⁻¹ aren't listed.", "free_per_cm": [2404, 2403, 2392, 1132, 1132, 1000], "adsorbed_per_cm": [2400, 2394, 2381, 1125, 1122, 991, 162, 151], "change_of_zero_point_energy_on_adsorption_eV": 0.03}, "structure": {"about": "In Å, from the slab's nearest atom, with z along the outward normal.", "cell_ang": [[12.693, 0.0, 0.0], [-6.346, 10.992, 0.0], [0.0, 0.0, 20.0]], "adsorbate": ["P -0.23 1.14 3.27", "H 0.24 -0.20 3.37", "H -0.61 1.19 4.64", "H -1.52 0.73 2.85"], "nearest_atoms_of_the_slab": ["S 0.00 0.00 0.00", "S -3.17 0.00 0.01", "S -1.59 2.75 0.01", "S 1.59 2.75 0.01", "Mo -1.59 0.92 -1.55", "S 1.58 -2.75 0.00", "S 3.17 0.00 0.01", "S -1.59 -2.75 0.01", "S -4.76 2.75 0.01", "Mo 1.59 0.92 -1.55"]}}, "orbital_levels_from_the_vacuum_eV": {"about": "A thin slab's edges differ from a thick crystal's, and may be those of either face. An empty level within 1.2 eV of the vacuum is left out.", "r²SCAN+rVV10": {"clean_slab_over_the_whole_zone": {"highest_filled": -6.16, "lowest_empty": -4.4}, "free_adsorbate": {"highest_filled": -6.95}, "clean_slab_on_the_mesh": {"highest_filled": -6.19, "lowest_empty": -4.34}, "with_the_adsorbate_on_the_mesh": {"highest_filled": -6.08, "lowest_empty": -4.24, "shares_of_those_on_the_adsorbate": [0.01, 0.0]}}, "HSE06": {"clean_slab_over_the_whole_zone": {"highest_filled": -6.38, "lowest_empty": -4.23}, "free_adsorbate": {"highest_filled": -7.51}, "clean_slab_on_the_mesh": {"highest_filled": -6.44, "lowest_empty": -4.16}, "with_the_adsorbate_on_the_mesh": {"highest_filled": -6.35, "lowest_empty": -4.08, "shares_of_those_on_the_adsorbate": [0.0, 0.0]}}}, "runs_below": "They are those on the slab with its adsorbate, and any that ran out of memory. The references' had like inputs, and are left out with their warnings. The first steps were stopped after six on purpose, which the DFT code can call a failure.", "run_times": ["search for poses with the learned potential PET-MAD-S 1.6.0 and D3 (52 atoms): 289 s on 16 vCPUs (AMD EPYC).", "r²SCAN+rVV10 first steps from several poses in the DFT code, 3 runs (52 atoms): 258 to 581 s each on 8 vCPUs (AMD EPYC).", "r²SCAN+rVV10 relaxation, 3 runs (52 atoms): 44 to 301 s each on 8 vCPUs (AMD EPYC).", "r²SCAN+rVV10 forces at displaced structures, for vibrations, in the DFT code (52 atoms): 913 s on 8 vCPUs (AMD EPYC).", "r²SCAN+rVV10 single point, 2 runs (52 atoms): 530 to 639 s each on 8 vCPUs (AMD EPYC).", "rev-vdW-DF2 and RPBE single points (52 atoms): 53 s on 8 vCPUs (AMD EPYC).", "HSE06 single point (52 atoms): 17 s on one H200.", "ωB97M-V single point (52 atoms): 39 s on one H100."]}